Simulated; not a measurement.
{"formula": "FeBO3", "space_group": "R-3c", "property": "the electronic and static permittivities, Born charges and optical vibrations at Γ", "method": {"name": "the dielectric response, starting from the crystal as relaxed in r²SCAN+D3", "program": "our DFT code", "run_in": "r²SCAN+D3, with HSE06's ε∞", "as_run": ["Our DFT code calculated the vibrations at Γ and the Born charges in r²SCAN+D3, from the forces and the Berry phases with atoms moved, for the relaxed crystal, in its magnetic order. Perturbation theory here doesn't take that functional with spin, so the electronic permittivity is HSE06's, on the same structure. In our tests HSE06's electronic permittivity was 5% below the measured one in MnO, and 7 to 25% below PBEsol+U's in four oxides."], "by_quantity": ["birefringence: HSE06, on the structure from r²SCAN+D3, of the electrons alone, at long wavelengths; in size", "electronic permittivity: HSE06, on the structure from r²SCAN+D3", "refractive index: HSE06, on the structure from r²SCAN+D3, of the electrons alone, at long wavelengths"], "in_general": "Perturbation theory gives the electronic permittivity and, except in most magnets, the Born charges. Where it can't take the ground state's functional, another stands in. Harmonic vibrations give the ions' part. Against measurements, r²SCAN's electronic permittivity was typically 5% off (HSE06's 2%), at worst 31% high or 66% low, and the top frequency 3%. Across 120 crystals, r²SCAN's static permittivity was typically 4% off below 20, and 21% above. Our DFT code gives the electrons' response and force constants. A repeat uses VASP. Our own scripts take slopes where runs give only forces or Berry phases, impose symmetry and sum rules, find the modes, and apply Gonze and Lee's formulas."}, "notes": ["Our DFT code calculated the vibrations at Γ and the Born charges in r²SCAN+D3, from the forces and the Berry phases with atoms moved, for the relaxed crystal, in its magnetic order. Perturbation theory here doesn't take that functional with spin, so the electronic permittivity is HSE06's, on the same structure. In our tests HSE06's electronic permittivity was 5% below the measured one in MnO, and 7 to 25% below PBEsol+U's in four oxides."], "caution": "Some of these results are doubtful; see the notes after them.", "values": {"electronic_permittivity": "4.43 (in HSE06, on the structure from r²SCAN+D3)", "static_permittivity": 19.0, "refractive_index": "2.106 (in HSE06, on the structure from r²SCAN+D3)", "birefringence": "0.076 (in HSE06, on the structure from r²SCAN+D3)", "lowest_optical_vibration_at_Γ_in_cm⁻¹": "206 (in r²SCAN+D3)", "highest_vibration_at_Γ_without_the_longitudinal_shift_in_cm⁻¹": "1216 (in r²SCAN+D3)", "highest_vibration_at_Γ_with_the_longitudinal_shift_in_cm⁻¹": 1384}, "structure": {"cell": {"a": 4.66, "c": 14.585}, "sites": [["Fe", "6b", 0, 0, 0], ["B", "6a", 0, 0, 0.25], ["O", "18e", 0.2955, 0, 0.25]], "relaxed_in": "r²SCAN+D3", "starting_structure": "a measured one from the Crystallography Open Database"}, "notes_on_the_results": {"notes": ["Electronic permittivity ε∞, with the ions held: 4.54 in the plane of a and b and 4.22 along c, with a mean of 4.43. Well below the gap and above the vibrations, the mean gives a refractive index of 2.106, and the birefringence is 0.076, with the lower index for a field along c.", "Born charges in e, as means over directions: Fe +4.30, B +2.58 (principal values +0.91, +3.41 and +3.41), O −2.29 (principal values −2.96, −2.80 and −1.11).", "Static permittivity, with the ions free and the cell held: 17.8 in the plane of a and b and 21.3 along c, with a mean of 19.0. Of the 14.6 that the ions add to the mean, 4.90 comes from the vibration at 207 cm⁻¹ (kinetic energy 49% Fe and 43% O), 4.24 from that at 303 cm⁻¹ (69% O and 27% Fe) and 1.81 from that at 257 cm⁻¹ (60% O and 39% Fe). The lowest vibration that adds 0.1 or more is at 206 cm⁻¹ (84% Fe and 14% O), and adds 1.74. The polar vibrations' mean frequency, weighted by what each adds and taken over inverse squares, is 249 cm⁻¹.", "Optical vibrations at Γ, without the longitudinal shift, run from 206 to 1216 cm⁻¹, and number 27. The lowest one's kinetic energy is 84% Fe and 14% O, and the highest one's 75% B and 25% O. With the field that a long polar wave brings, the highest frequency in any direction is 1384 cm⁻¹, and that vibration's kinetic energy is 69% B and 30% O.", "For comparison, the crystal was relaxed again and calculated wholly in PBEsol, with a U of 3.5 eV on Fe, without dispersion forces. Its volume there is 1.8% smaller. That gives a mean electronic permittivity of 5.85 and a static one of 16.6, with the lowest vibration at 211 cm⁻¹."], "on_the_method": {"caveats": ["D3's coefficients change steeply with this crystal's size, which may have given it a false cell, energy, modulus or magnetic order."]}}, "run_times": {"this_calculation": ["Our DFT code, r²SCAN+D3 finite-difference Γ-point phonons with their ground state (10 atoms, 196 k-points, spin-polarised): 1.8 min on 16 vCPUs (AMD EPYC).", "Our DFT code, r²SCAN+D3 single point with Berry-phase polarisation (10 atoms, 7×7×7 k-mesh, spin-polarised): 38 s on 4 vCPUs (Intel Xeon).", "Our DFT code, r²SCAN+D3 single point with Berry-phase polarisation, 5 runs (10 atoms, 7×7×7 k-mesh, spin-polarised): 21 to 43 s each on 16 vCPUs, summing to 2.6 min.", "Our DFT code, HSE06 single point (10 atoms, 4×4×4 k-mesh, spin-polarised): 11 s on 16 vCPUs (AMD EPYC).", "Our DFT code, HSE06 DFPT permittivity and Born charges with their ground state (10 atoms, 4×4×4 k-mesh, 4×4×4 k-mesh for the field's response in a reduced basis, 3×3×3 k-mesh for the exact exchange in that response, spin-polarised): 22 min on 16 vCPUs (Intel Xeon).", "Our DFT code, PBEsol+U single point, 2 runs (10 atoms, spin-polarised): 5 s (100 k-points) and 9 s (448 k-points) on 4 vCPUs (Intel Xeon).", "Our DFT code, PBEsol+U relaxation (10 atoms, 100 k-points, spin-polarised, 6 steps): 9 s on 4 vCPUs (Intel Xeon).", "Our DFT code, PBEsol+U single point with band energies (10 atoms, 448 k-points, bands at 139 k-points, spin-polarised): 6 s on 16 vCPUs (AMD EPYC).", "Our DFT code, PBEsol+U single point with band energies (10 atoms, 448 k-points, bands at 58 k-points, spin-polarised): 19 s on 4 vCPUs (Intel Xeon).", "Our DFT code, PBEsol+U DFPT Γ-point phonons, permittivity and Born charges with their ground state (10 atoms, 196 k-points, 256-point k-mesh for the field's response in a reduced basis, spin-polarised): 2.5 min on 16 vCPUs (AMD EPYC).", "Together these used 7.9 vCPU-hours."]}}